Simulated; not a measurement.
{"what": "The passage of one Cu atom through monolayer 1H-WS₂ with O in place of one S of the upper face.", "series": ["Metals through monolayer 1H-WS₂ with O in place of one S of the upper face (the metal changes)", "Cu through openings in monolayer 1H-WS₂ (the opening changes)", "Cu through sheets with O in place of one chalcogen of the upper face (the sheet changes)"], "method": "Plane-wave PAW DFT in our DFT code, with a smooth cutoff about 540 eV, Gaussian smearing of 0.01 eV, a dipole correction and a search for lower electronic states at each minimum and top. Structures, and every value that names no other method, are from r²SCAN+rVV10 on Γ alone, at its own lattice constant. The values of HSE06+rVV10, rev-vdW-DF2, RPBE are single points at those structures, and not their own minima or saddles. HSE06's rVV10 has our DFT code's own fitted damping. RPBE has no dispersion. Each value under energies includes the change that r²SCAN+rVV10 gave on a Γ-centred 3×3 k-mesh. The periodic cell is neutral, with one guest, and the sheet free-standing, with no substrate, metal film or field. Energies are static, with no zero-point or thermal terms, and with collinear spin and no spin–orbit coupling.", "search": "The learned potential PET-MAD-S 1.6 proposed the structures: it dropped the atom on up to ten spots of each face (or of one, where they're alike) and put it at 16 random places in the sheet, all within 2.4 Å of the defect's middle, and relaxed 14 ways through, of which 3 had their minima relaxed in DFT. The minima and tops given here were then relaxed in r²SCAN+rVV10, with every atom free and the cell fixed, the tops by a climbing elastic band. The atom was also dropped into the widest channel in r²SCAN+rVV10 itself. The path is the lowest over all those hops, which may be joined through copies by symmetry. Hops that looked far lower than the highest weren't climbed. No path was tried on which the atom stays behind in place of one of the sheet's, so a lower route may exist.", "lab_check": "The barriers are unchecked, as we found no measured one for a metal's passage through a known opening. Against related measurements, mostly on supported sheets or bulk crystals, r²SCAN+rVV10 missed two of our marks. Taking a top under the free atom's energy plus 0.3 eV as passable, it gave 4 of 5 reported outcomes (3 of them inferred with DFT's help), but not the only one that was blocked, Au at bilayer silica. For K on graphene it gave a binding 46% (0.46 eV) stronger, and a height just over 7% lower, than those on graphite, against marks of 25% and 7%. It met our marks on 6 bond lengths in graphene's holes (1.2% off on average; 4 are EXAFS fits of N-doped carbon powders) and on adatoms' sites and magnetism (5 of 6 right, but not Co's site).", "known_errors": "The search can miss a lower path or minimum. A second one, with other random starts and twice the effort, moved 5 of 58 random cases' barriers by over 0.1 eV: one down by 0.4 eV (53%), and four up by 8 to 14%. Another learned potential led DFT to a barrier over 0.1 eV lower in 2 of 27 (by 4 to 5%), and to such a deeper minimum in 1 of 28 (by 7% of its binding). Cells about twice as large moved 10 barriers by 0.05 eV on average (1.5% of their mean, but 45% of the smallest), and their binding energies by up to 7%, though the cases that depend most on the k-mesh weren't among them. In 4 cases VASP, on the same structures, differed by up to 0.02 eV in the barrier (at most 8%) and up to 0.13 eV in the binding energy (29% of that one).", "definitions": "A minimum counts if the guest has pulled none of the sheet's atoms from its place and lies within 3.2 Å of the defect's axis, or else only where no other was found. A landing is the lowest such one that an atom dropped from that side relaxed into, which can lie within the sheet, or at which the proposed paths stopped at over 2.1 Å from the middle on that side, if the way from there has the same top. A barrier is the path's top over that landing, so it leaves out the energy to get away again afterwards. The binding energy is the free atom's and the empty sheet's, less that of the deepest minimum that counts, which needn't lie on the path. A height is over the sheet's middle plane, as that lies about the atom. The solid metal is fcc Cu.", "empty_sheet": {"cell": "W27S53O1", "unstrained_lattice_constant_A": 3.17, "faces_are_alike": false, "widest_straight_channel_radius_to_the_nuclei_A": 1.78, "cell_moment_muB": {"r²SCAN+rVV10": 0.0, "HSE06+rVV10": 0.0, "rev-vdW-DF2": 0.0, "RPBE": 0.0}, "highest_filled_and_lowest_empty_level_from_the_upper_vacuum_eV": {"r²SCAN+rVV10": [-5.95, -4.04], "HSE06+rVV10": [-6.23, -3.89]}, "about": "This is the lowest form that was found from starts near the plain cut. One whose atoms have hopped to other sites could be lower.", "largest_move_as_the_opening_relaxed_A": 0.17}, "free_atom_moment_muB": {"r²SCAN+rVV10": 1.0, "HSE06+rVV10": 1.0, "rev-vdW-DF2": 1.0, "RPBE": 1.0}, "energies": {"barrier_from_above_eV": {"r²SCAN+rVV10": 4.63, "HSE06+rVV10": 4.69, "rev-vdW-DF2": 4.84, "RPBE": 5.12}, "barrier_from_below_eV": {"r²SCAN+rVV10": 4.74, "HSE06+rVV10": 4.77, "rev-vdW-DF2": 4.92, "RPBE": 5.25}, "binding_energy_eV": {"r²SCAN+rVV10": 1.43, "HSE06+rVV10": 0.95, "rev-vdW-DF2": 1.08, "RPBE": 0.52}, "top_over_the_free_atom_eV": {"r²SCAN+rVV10": 3.31, "HSE06+rVV10": 3.82, "rev-vdW-DF2": 3.83, "RPBE": 4.73}, "deepest_minimum_over_the_solid_metal_eV": {"r²SCAN+rVV10": 2.71}, "top_over_the_solid_metal_eV": {"r²SCAN+rVV10": 7.45}, "deepest_minimum_over_an_adatom_on_the_perfect_sheet_eV": {"r²SCAN+rVV10": 0.02, "HSE06+rVV10": 0.01, "rev-vdW-DF2": 0.03, "RPBE": 0.02}, "top_over_an_adatom_on_the_perfect_sheet_eV": {"r²SCAN+rVV10": 4.76, "HSE06+rVV10": 4.78, "rev-vdW-DF2": 4.94, "RPBE": 5.27}}, "agreement": {"barrier_from_above": "The 4 functionals span 0.49 eV (11% of r²SCAN+rVV10's value), and agree on the sign.", "binding_energy": "The 4 functionals span 0.91 eV (64% of r²SCAN+rVV10's value), and agree on the sign.", "top_over_the_free_atom": "The 4 functionals span 1.42 eV (43% of r²SCAN+rVV10's value), and agree on the sign."}, "rates": {"about": "log₁₀ of the passages a second of an atom at the upper landing, by Arrhenius's law with an assumed, and not calculated, attempt frequency of 10¹³ per second. It leaves out getting away on the far side, and the atom's leaving by easier ways.", "at_100_C": {"r²SCAN+rVV10": -49.5, "HSE06+rVV10": -50.3, "rev-vdW-DF2": -52.4, "RPBE": -56.2, "spread_in_decades": 6.6}, "at_400_C": {"r²SCAN+rVV10": -21.7, "HSE06+rVV10": -22.1, "rev-vdW-DF2": -23.2, "RPBE": -25.3, "spread_in_decades": 3.7}}, "landing_from_above": {"height_A": 2.7, "nearest_neighbours_A": {"O": [2.15], "S": [2.28, 2.28], "W": [2.76]}, "guest_hirshfeld_moment_muB": 0.41, "guest_bader_charge_e": 0.39, "largest_move_of_a_sheet_atom_A": 0.05, "cell_moment_muB": {"r²SCAN+rVV10": 1.0, "HSE06+rVV10": 1.0, "rev-vdW-DF2": 1.0, "RPBE": 1.0}, "highest_filled_and_lowest_empty_level_from_the_upper_vacuum_eV": {"r²SCAN+rVV10": [-4.37, -4.04], "HSE06+rVV10": [-4.26, -3.85]}}, "landing_from_below": {"height_A": -2.85, "nearest_neighbours_A": {"S": [2.25, 2.25, 2.25], "W": [2.84]}, "guest_hirshfeld_moment_muB": 0.39, "guest_bader_charge_e": 0.36, "largest_move_of_a_sheet_atom_A": 0.08, "cell_moment_muB": {"r²SCAN+rVV10": 1.0, "HSE06+rVV10": 1.0, "rev-vdW-DF2": 1.0, "RPBE": 1.0}, "highest_filled_and_lowest_empty_level_from_the_upper_vacuum_eV": {"r²SCAN+rVV10": [-4.38, -4.06], "HSE06+rVV10": [-4.37, -3.92]}}, "top_of_the_path": {"height_A": -0.09, "nearest_neighbours_A": {"S": [2.19, 2.22, 2.45, 2.56], "W": [2.34, 2.44, 2.71, 2.96]}, "guest_hirshfeld_moment_muB": 0.06, "guest_bader_charge_e": 0.25, "sheet_bonds_opened": ["S–W from 2.41 to 3.86 Å", "S–W from 2.40 to 3.94 Å"], "sheet_bonds_made": ["S–W from 3.91 to 2.56 Å", "S–W from 3.93 to 2.55 Å"], "largest_move_of_a_sheet_atom_A": 1.37, "cell_moment_muB": {"r²SCAN+rVV10": 1.0, "HSE06+rVV10": 1.0, "rev-vdW-DF2": 1.0, "RPBE": 1.0}, "highest_filled_and_lowest_empty_level_from_the_upper_vacuum_eV": {"r²SCAN+rVV10": [-5.24, -4.84], "HSE06+rVV10": [-5.51, -4.71]}, "energy_of_bending_the_sheet_alone_eV": 7.08}, "path": {"about": "From above to below, in r²SCAN+rVV10, without the finer mesh. Energies count from the landing from above, and the images' include the smearing's entropy.", "steps": [{"minimum_eV": 0.0, "height_A": 2.7, "nearest_neighbours_A": {"O": [2.15], "S": [2.28, 2.28], "W": [2.76]}}, {"hop": "not climbed, as it looked far lower than the highest"}, {"minimum_eV": -0.13, "height_A": 2.82, "nearest_neighbours_A": {"S": [2.25, 2.25, 2.25], "W": [2.83]}}, {"hop": "climbed", "top_eV": 4.56, "images_height_A": [2.82, 3.08, 3.01, 2.36, 1.06, -0.09, -1.21, -2.6, -2.85], "images_eV": [-0.13, 0.09, 0.03, 0.87, 3.83, 4.56, 2.66, 0.32, -0.1], "images_cell_moment_muB": [1.0, 1.0, 1.0, 1.0, 1.0, 1.0, 1.0, 1.0, 1.0], "its_dips_relaxed": [{"minimum_eV": -0.13, "height_A": 2.82, "nearest_neighbours_A": {"S": [2.25, 2.25, 2.26], "W": [2.82]}}]}, {"minimum_eV": -0.1, "height_A": -2.85, "nearest_neighbours_A": {"S": [2.25, 2.25, 2.25], "W": [2.84]}}], "crosses_this_far_from_the_axis_A": 2.8, "higher_paths_tops_eV": [4.74, 4.9]}, "structures": {"about": "Cartesian positions in Å, from r²SCAN+rVV10, of the guest and of 24 of the sheet's atoms about its way.", "cell": [[14.265, 8.236, 0.0], [-14.265, 8.236, 0.0], [0.0, 0.0, 17.0]], "empty": ["W 3.15 -1.82 -0.02", "W 1.52 0.88 -0.08", "S 3.10 0.01 1.53", "S 3.17 0.01 -1.59", "W -1.52 0.88 -0.08", "O 0.00 0.00 1.01", "S 0.00 0.00 -1.73", "S -1.55 2.68 1.53", "S -1.60 2.74 -1.59", "S 1.55 2.68 1.53", "S 1.60 2.74 -1.59", "W -1.58 -4.56 0.00", "S 0.00 -5.48 1.57", "S 0.00 -5.50 -1.55", "W -3.15 -1.82 -0.02", "S -1.54 -2.68 1.53", "S -1.57 -2.75 -1.59", "W 1.58 -4.56 0.00", "W 0.00 -1.76 -0.08", "S 1.54 -2.68 1.53", "S 1.57 -2.75 -1.59", "S -4.73 -2.73 1.56", "S -3.10 0.01 1.53", "S -3.17 0.01 -1.59"], "landing_from_above": ["Cu 0.00 -1.43 2.65", "W 3.16 -1.82 -0.02", "W 1.53 0.88 -0.07", "S 3.10 0.01 1.54", "S 3.17 0.01 -1.59", "W -1.53 0.88 -0.07", "O 0.00 0.01 1.06", "S 0.00 0.00 -1.71", "S -1.55 2.68 1.53", "S -1.60 2.74 -1.59", "S 1.55 2.68 1.53", "S 1.60 2.74 -1.59", "W -1.57 -4.56 0.00", "S 0.00 -5.48 1.58", "S 0.00 -5.50 -1.55", "W -3.16 -1.82 -0.02", "S -1.57 -2.68 1.58", "S -1.58 -2.75 -1.59", "W 1.57 -4.56 0.00", "W 0.00 -1.77 -0.08", "S 1.57 -2.68 1.58", "S 1.58 -2.75 -1.59", "S -4.74 -2.73 1.56", "S -3.10 0.01 1.54", "S -3.17 0.01 -1.59"], "landing_from_below": ["Cu 0.00 -1.89 -2.94", "W 3.15 -1.81 -0.03", "W 1.53 0.88 -0.09", "S 3.09 0.00 1.53", "S 3.18 0.02 -1.60", "W -1.53 0.88 -0.09", "O 0.00 -0.01 0.97", "S 0.00 0.05 -1.79", "S -1.55 2.67 1.53", "S -1.60 2.75 -1.59", "S 1.55 2.67 1.53", "S 1.60 2.75 -1.59", "W -1.57 -4.57 0.00", "S 0.00 -5.48 1.57", "S 0.00 -5.51 -1.56", "W -3.15 -1.81 -0.03", "S -1.53 -2.68 1.52", "S -1.61 -2.78 -1.64", "W 1.57 -4.57 0.00", "W 0.00 -1.77 -0.10", "S 1.53 -2.68 1.52", "S 1.61 -2.78 -1.64", "S -4.72 -2.72 1.56", "S -3.09 0.00 1.53", "S -3.18 0.02 -1.60"], "top_of_the_path": ["Cu -0.35 -2.79 -0.13", "W 3.40 -2.06 0.01", "W 1.53 1.43 -0.13", "S 2.94 -0.03 1.45", "S 3.03 -0.06 -1.54", "W -1.49 1.01 -0.08", "O 0.11 0.39 1.01", "S 0.06 0.31 -1.79", "S -1.54 2.78 1.53", "S -1.61 2.84 -1.61", "S 1.56 2.98 1.61", "S 1.61 3.10 -1.73", "W -1.76 -4.77 -0.02", "S -0.06 -5.55 1.56", "S -0.04 -5.57 -1.55", "W -3.18 -1.94 -0.04", "S -1.74 -2.94 1.59", "S -1.84 -3.00 -1.72", "W 1.59 -4.68 0.02", "W 1.12 -0.97 -0.10", "S 1.60 -2.75 1.54", "S 1.64 -2.82 -1.57", "S -4.77 -2.80 1.55", "S -2.99 -0.06 1.50", "S -3.08 -0.05 -1.57"]}, "run_times": ["relaxation with r²SCAN+rVV10 in our DFT code (3 atoms): 5 s on 8 vCPUs (AMD EPYC).", "starting structures, relaxed by the learned potential PET-MAD-S 1.6 (81 atoms): 51 s on 4 vCPUs (AMD EPYC).", "r²SCAN+rVV10 relaxations in our DFT code, with searches for lower electronic states, 14 runs (81 to 82 atoms): 87 to 211 s each on 16 vCPUs (AMD EPYC).", "a search for resting places and paths, by the learned potential PET-MAD-S 1.6 (82 atoms): 1,345 s on 8 vCPUs (AMD EPYC).", "r²SCAN+rVV10 climbing elastic band in our DFT code, with a search for lower electronic states at its top, 3 runs (82 atoms): 1,001 to 1,246 s each on 16 vCPUs (AMD EPYC).", "single points in our DFT code, with searches for lower electronic states, by r²SCAN+rVV10, rev-vdW-DF2, RPBE, 5 runs (1 to 82 atoms): 39 to 536 s each on 16 vCPUs (AMD EPYC).", "HSE06+rVV10 single point in our DFT code, started from r²SCAN+rVV10's, with searches for lower electronic states, 5 runs (1 to 82 atoms): 24 to 43 s each on one H200.", "single points in our DFT code, with searches for lower electronic states, by r²SCAN+rVV10 (81 atoms): 276 s on 16 vCPUs (AMD EPYC).", "r²SCAN+rVV10 relaxation of the solid metal in our DFT code (1 atoms): 9 s on 8 vCPUs (AMD EPYC)."]}